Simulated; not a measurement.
{"formula": "Ba6PtAg2", "space_group": "P2_1/c", "property": "Bader charges", "method": {"name": "r²SCAN, with Bader's analysis of the density", "program": "our DFT code", "known_error": "In our tests on over 100 crystals, our DFT code's and VASP's mean charges of an element differed by 0.01 e in the median, and by about 0.3 e at most, in perchlorates, where our DFT code's match a calculation with all the electrons."}, "notes": ["Sites are numbered by element in the order of the structure's list, and are given only where an element's atoms differ by 0.05 e or more.", "A Bader charge is not an oxidation state: in a salt it's usually smaller, and in an alloy it also counts how the atoms share the space.", "Our own script averages the atoms' charges, and gives any maximum of the density on a bond between two like atoms of a non-metal or metalloid to those atoms.", "Electrons between the atoms, as in an electride, count as an atom's unless the density has a maximum there.", "The values leave out spin–orbit coupling."], "values": {"mean_charges_e": {"Ba": 0.85, "Pt": -1.89, "Ag": -1.6}, "charges_of_unlike_sites_e": {"Ba1": 0.8, "Ba2": 0.85, "Ba3": 0.89}, "mean_basin_volumes_Å3": {"Ba": 43.5, "Pt": 43.2, "Ag": 54.2}}, "structure": {"cell": {"a": 7.949, "b": 8.786, "c": 13.955, "beta": 122.07}, "sites": [["Ba", "4e", 0.0929, 0.0455, 0.2425], ["Ba", "4e", 0.2385, 0.6912, 0.0731], ["Ba", "4e", 0.3821, 0.1727, 0.0632], ["Pt", "2a", 0, 0, 0], ["Ag", "4e", 0.3128, 0.1112, 0.76]], "relaxed_in": "r²SCAN", "starting_structure": "a calculated one from the Open Quantum Materials Database"}, "ground_state": {"method": "r²SCAN", "program": "our DFT code", "energy_above_hull_meV_per_atom": 16, "magnetic_order": "none"}, "run_times": {"this_property": ["Our DFT code, r²SCAN single point with Bader charges (18 atoms, 120 k-points): 35 s on 16 vCPUs (AMD EPYC)."]}}